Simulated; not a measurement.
{"formula": "Mn2V2O7", "space_group": "C2/m", "property": "surface energy and band edges", "of": {"face": "(1 1 1)", "termination": "O, with O at 1.34 Å beneath it as cut"}, "method": {"name": "r²SCAN+U (U = 1.7 eV on Mn and 1 eV on V) on a slab, with HSE06 for the band edges that are marked so", "program": "dft", "known_error": "Magnets with a gap are untested, and on ten faces of other crystals ionisation energies were on average 0.8 eV too low in r²SCAN and 0.4 eV off in HSE06, and up to 1.7 and 1.1 too low. No slab in those tests had a U."}, "notes": ["The slab was started in the crystal's magnetic order, and no other was tried at the face.", "The moments are sizes, for each element's outermost atoms, however deep those lie. Each is within a sphere whose radius is about 0.4 of its atom's shortest bond, so a change in that bond at the face changes the value by that alone.", "The cut isn't flat, but goes round some atoms.", "The cut breaks 14.0 Mn–O (2.10 to 2.16 Å) and 4.7 V–O (2.49 Å) bonds per nm², for the two new faces together.", "With a U, the d or f electrons at a face may have several states, and no other was sought.", "The slab is bare and stoichiometric. A learned potential (PET-OMat) chose its cut and starting positions, from which r²SCAN+U relaxed it, with its middle held. A reconstruction may have been missed.", "The remaining notes are on the crystal's structure and ground state.", "In our tests on oxides of divalent Mn or Ni, the gap in r²SCAN with a U was mostly too narrow, by up to 1.8 eV.", "r²SCAN+U can choose the wrong magnetic order, or give one to a crystal that really has none."], "values": {"surface_energy_J_per_m2": 0.7, "ionisation_energy_eV": 6.68, "electron_affinity_eV": 5.39, "ionisation_energy_hse06_eV": 7.24, "electron_affinity_hse06_eV": 5.07, "gap_at_face_eV": 1.29, "tensile_surface_stress_averaged_over_directions_N_per_m": 0.5, "outer_atoms_move_out_from_slab_middle_A": {"O": -0.11}, "moment_within_spheres_of_topmost_atoms_μB": {"Mn": 3.99}, "their_moment_within_spheres_in_the_crystal_μB": {"Mn": 4.14}}, "measured": ["Measured on Mn2V2O7 (phase not stated): electron affinity 3.9 eV (film, n-type, undoped, UPS and optical gap).", "Measured on Mn2V2O7 (phase not stated): electron affinity 3.9 eV (intrinsically n-doped film, UPS and optical gap).", "Measured on Mn2V2O7 (phase not stated): ionisation energy 5.5 eV (n-type film, UPS).", "Measured on Mn2V2O7 (phase not stated): ionisation energy 5.5 eV (film, n-type, undoped, UPS)."], "structure": {"cell": {"a": 6.583, "b": 8.743, "c": 4.983, "beta": 102.82}, "sites": [["Mn", "4g", 0, 0.311, 0], ["V", "4i", 0.2394, 0, 0.4013], ["O", "2c", 0, 0, 0.5], ["O", "4i", 0.4134, 0, 0.7189], ["O", "8j", 0.2324, 0.1624, 0.21]], "relaxed_in": "r²SCAN+U (U = 1.7 eV on Mn and 1 eV on V)", "starting_structure": "a measured one from the Crystallography Open Database", "slab": {"atoms": 66, "thickness_A": 19.6, "surface_cell": {"a": 5.47, "b": 7.88, "gamma": 83.8}}}, "ground_state": {"method": "r²SCAN+U", "program": "dft", "energy_above_hull_meV_per_atom": 0, "magnetic_order": "ferromagnetic"}, "notes_on_the_results": {"notes": ["The remaining notes are on the crystal's structure and ground state.", "The gap depends on the magnetic order: on the k-points of the final runs in r²SCAN+U, an order with opposed spins at +0.5 meV per Mn has a gap about 0.3 eV wider than the given order's."]}, "run_times": {"this_property": ["The learned potential PET-OMat, first guess at the structure, which DFT may not use (11 atoms): 14 s on 4 vCPUs (AMD EPYC).", "The learned potential PET-OMat, screening and relaxations of candidate slabs, 3 runs (at most 96 atoms): from 91 s (1 face) to 7.4 min (14 faces) on 16 vCPUs (AMD EPYC), summing to 11 min.", "r²SCAN+U relaxation in a fixed cell, 6 runs (spin-polarised, cell with vacuum): from 27 s (33 atoms, 12 k-points, 5 steps) to 92 s (66 atoms, 9 k-points, 7 steps) on 16 vCPUs (AMD EPYC), summing to 4.4 min.", "r²SCAN+U single point, 8 runs (spin-polarised, cell with vacuum): from 15 s (33 atoms, 9 k-points) to 57 s (66 atoms, 12 k-points) on 16 vCPUs (AMD EPYC), summing to 4.3 min.", "r²SCAN+U single point, 4 runs (spin-polarised): from 16 s (11 atoms, 100 k-points) to 24 s (33 atoms, 6 k-points, cell with vacuum) on 4 vCPUs (AMD EPYC), summing to 74 s.", "r²SCAN+U single point with band energies, 3 runs (spin-polarised, cell with vacuum): from 92 s (44 atoms, 20 k-points, bands at 38 k-points) to 2.5 min (66 atoms, 12 k-points, bands at 29 k-points) on 16 vCPUs (AMD EPYC), summing to 5.8 min.", "r²SCAN+U single point with band energies (11 atoms, 75 k-points, bands at 1 k-point, spin-polarised): 10 s on 4 vCPUs (AMD EPYC).", "HSE06 single point with band energies (11 atoms, 75 k-points, bands at 7 k-points, spin-polarised): 26 s on 16 vCPUs (AMD EPYC).", "HSE06 single point, 3 runs (spin-polarised, cell with vacuum): from 84 s (33 atoms, 6 k-points) to 2.7 min (44 atoms, 6 k-points) on 16 vCPUs (AMD EPYC), summing to 5.7 min.", "Together these used 8.4 vCPU-hours.", "These runs were for 3 cuts of its faces together."]}}